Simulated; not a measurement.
{"formula": "Hf3SiO8", "space_group": "I-42m", "property": "point defect", "of": {"defect": "Hf on Si's site"}, "method": {"name": "HSE06 supercell at one k-point, with the atoms held where r²SCAN left them after a search in PBEsol, and corrected for its size", "program": "VASP 6.6.1, with our DFT code for the band gap and the permittivities, and pydefect 0.10.1 for the correction", "known_error": "This sort of defect wasn't checked systematically, but donors' levels deeper than 0.1 eV were 0.3 eV from measured ones on average, and anion vacancies' 0.5 eV."}, "notes": ["Charges from +4 to −2 were calculated, in a supercell of 96 atoms whose images lie 9.9 Å apart. There, at one mean-value k-point, away from Γ, VASP relaxed 19 defect structures with PBEsol, and then, with r²SCAN, the best at each charge that the defect held. A relaxation stops, often at its first step in the second functional, once it is predicted to gain under 4 meV more in the first or 8 meV in the second, and that gain is counted. One that runs out of steps may have up to 50 meV left. The size correction (after Kumagai and Oba) uses a static permittivity of 15 to 22 by axis.", "VASP then ran HSE06 on four of the defect's structures and on the perfect cell, with the atoms held. Those are the states that were stable in r²SCAN or might become so, and the hybrid hasn't tested any other charge. The valence-band top is the perfect cell's highest level, moved by r²SCAN's step from its k-point to the true top, and the gap of 6.3 eV is HSE06's by our DFT code. These values leave out spin–orbit coupling, which hardly changes the ground state's gap.", "Where Hf has a partly filled d or f shell, its levels are less sure, since its structures and spins are r²SCAN's, and a hybrid too can misplace such a shell.", "An electron that might trap itself beside it wasn't sought. This Hf has no valence electron left to give once the defect's charge is 0, so at +2 the further holes are on the host's atoms, some of which may have formed a new bond. Only the nearest neighbours are listed, so longer bonds may be left out.", "The remaining notes are on the crystal's structure and ground state.", "The gap in r²SCAN is typically 20 to 30% too narrow, by our tests."], "caution": "Some of these results are doubtful; see the notes after them.", "structure": {"cell": {"a": 4.934, "c": 10.405}, "sites": [["Hf", "2a", 0, 0, 0], ["Hf", "4d", 0, 0.5, 0.25], ["Si", "2b", 0, 0, 0.5], ["O", "8i", 0.19, 0.19, 0.1614], ["O", "8i", 0.2026, 0.2026, 0.4162]], "relaxed_in": "r²SCAN", "starting_structure": "an ordered model of a disordered alloy, made by putting other elements into a structure from the Materials Project or the Crystallography Open Database and relaxing it with the learned potential PET-OMat"}, "values": {"host_band_gap_eV": 6.32, "stable_charges": null, "transition_levels": [{"charges": "+2/0", "above_valence_band_eV": null, "below_conduction_band_eV": null}, {"charges": "0/-2", "above_valence_band_eV": null, "below_conduction_band_eV": null}]}, "ground_state": {"method": "r²SCAN", "program": "our DFT code", "energy_above_hull_meV_per_atom": 58, "magnetic_order": "none"}, "notes_on_the_results": {"notes": ["The study in r²SCAN has these doubts. At a charge of −2, but for the move of the conduction-band bottom to HSE06's, electrons are bound hardly more deeply than in the perfect crystal, if at all, and may lie on the host. So that charge isn't counted. A hole traps itself beside it by 0.59 eV, and in the perfect crystal by 0.67 eV, so the defect hardly binds it, and the energy and levels at a charge of +1 aren't counted. Whether a charge more negative than 0 is stable isn't known, since that turns on an energy that this method can't give. The hybrid ran only on its structures, so a level beside a charge of +1 and −2 isn't settled here either.", "As the Fermi level rises through the gap, the defect's charge seems to go from +2 to 0, then −2. (+2/0) isn't settled, and came out 0.34 eV above the valence-band top and 5.97 eV below the conduction-band bottom. It takes more than one electron at once, but there the charge +1 lies 0.02 eV higher, so near that a negative U isn't shown. (0/−2) isn't settled: at a charge of −1, its hole might trap itself in so polar a crystal, and no distortion that would trap it was calculated. Whatever that state's energy, the charges 0 and −2 cross 5.97 eV above the valence-band top and 0.35 eV below the conduction-band bottom. The charge of 0 may not be stable at all, since the state at a charge of −1 may lie lower.", "Counting from the valence-band top, the study from r²SCAN's energies, in the same gap, has (+1/0) at 0.59 eV; (0/−2) unsettled at 5.90 eV. That study's energy at a charge of +1 isn't plain r²SCAN's, whose self-interaction tends to spread a carrier. The trapped hole's energy is taken from its orbital, as calculated in the same structure without that carrier. Not all of that study's levels are settled.", "At a charge of 0, it has 4 O at 1.97 Å, where Si had 4 O at 1.66 Å. At a charge of −2, it has 6 O at 1.98 to 2.38 Å, where Si had 4 O at 1.66 Å. At a charge of +2, it has 6 O at 1.91 to 2.16 Å, where Si had 4 O at 1.66 Å, and lies 0.4 Å off the site, and 2 O atoms have moved 0.8 Å off their sites.", "At a charge of +2, HSE06 leaves a force of 0.8 eV/Å, net of any in the perfect cell, on an atom, so that state might gain up to some tenths of an eV by relaxing. With self-interaction taken out, the study in r²SCAN traps a hole 0.59 eV from the valence-band top, at a charge of +1. Methods can differ by half an eV or more on such a carrier, even on one structure.", "HSE06 often makes so wide a gap too narrow, by a few tenths of an eV or, in the widest, by over 2 eV, so levels may lie further from one edge or both than is given, and one just inside the true gap may be missed."]}, "run_times": {"this_property": ["Our DFT code, HSE06 single point with band energies (12 atoms, 75 k-points, bands at 5 k-points): 48 s on 16 vCPUs (AMD EPYC).", "Our DFT code, r²SCAN single point with band energies (12 atoms, 147 k-points, bands at 4 k-points): 10 s on 4 vCPUs (AMD EPYC).", "Our DFT code, r²SCAN DFPT Γ-point phonons, permittivity and Born charges with their ground state (12 atoms, 75 k-points, further k-points of its own for the field's response): 17 s on 16 vCPUs (AMD EPYC).", "pydefect, finite-size charge corrections, 26 runs: 2 to 5 s each on 4 vCPUs, summing to 63 s.", "Its runs, timed or not, include those on the perfect crystal, and the semilocal search for the defect's structures."]}}